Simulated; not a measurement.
{"formula": "SrYSi4N7", "space_group": "P6_3mc", "property": "Seebeck coefficient against doping and temperature", "of": {"carriers": "electrons"}, "method": {"name": "Boltzmann equation at a constant relaxation time, on HSE06's bands with spin–orbit coupling, as our own script fitted them to its levels and r²SCAN's", "program": "The DFT code and BoltzTraP2 26.3.1", "known_error": "In our only tests with gaps over 1 eV in r²SCAN, on three oxides and TiCoSb, whose gaps reach 2.2 eV, it fell short of all 14 measured coefficients, typically by a third. Our checks add no k-points between the lines that a note describes, so a value can occasionally be off by several times what they show, above all where many bands cross near an edge, as in a supercell."}, "notes": ["Each mass is that of one parabolic band with as many electrons and the same conductivity or Seebeck coefficient.", "The values without an axis are for grains of all orientations side by side.", "While one sign of carrier conducts, the coefficient depends on how the relaxation time changes with energy, and not on its length. The second set of values has scattering in proportion to the density of states, which in doped crystals missed measurements by more, nearly always falling short, and sometimes had the wrong sign.", "Doping only moves the Fermi level in the static crystal's bands, which is crude at 10²¹ per cm³. Phonon drag and polarons are left out, and whether the crystal can be so doped or so heated isn't calculated.", "The remaining notes are on the crystal's structure and ground state.", "The gap in r²SCAN is typically 20 to 30% too narrow, by our tests."], "values": {"net_doping_per_cm3": [1e+18, 1e+19, 1e+20, 1e+21], "seebeck_coefficient_microvolt_per_K": {"300 K": [-398, -209, -89, -33], "600 K": [-519, -326, -168, -65], "900 K": [-603, -407, -229, -98]}, "seebeck_coefficient_with_scattering_by_density_of_states_microvolt_per_K": {"300 K": [-346, -159, -20, -12], "600 K": [-433, -239, -75, -22], "900 K": [-497, -301, -126, -33]}, "seebeck_coefficient_by_axis_microvolt_per_K": {"a": {"300 K": [-397, -209, -86, -34], "600 K": [-516, -323, -165, -69], "900 K": [-600, -404, -228, -105]}, "c": {"300 K": [-399, -211, -97, -32], "600 K": [-528, -335, -178, -57], "900 K": [-609, -413, -232, -79]}}, "conductivity_over_relaxation_time_1e18_per_ohm_m_s": {"300 K": [0.059, 0.58, 5.3, 44], "600 K": [0.054, 0.54, 5.1, 43], "900 K": [0.051, 0.5, 4.9, 41]}, "conductivity_over_relaxation_time_by_axis_1e18_per_ohm_m_s": {"a": {"300 K": [0.065, 0.64, 5.7, 45], "600 K": [0.059, 0.59, 5.5, 44], "900 K": [0.054, 0.54, 5.2, 43]}, "c": {"300 K": [0.046, 0.46, 4.4, 41], "600 K": [0.045, 0.45, 4.4, 39], "900 K": [0.043, 0.43, 4.3, 36]}}, "fermi_level_above_the_conduction_band_bottom_eV": {"300 K": [-0.05, 0.02, 0.15, 0.42], "600 K": [-0.17, -0.04, 0.12, 0.41], "900 K": [-0.32, -0.13, 0.07, 0.39]}, "conductivity_mass_in_electron_masses": {"300 K": [0.48, 0.49, 0.53, 0.64], "600 K": [0.52, 0.52, 0.55, 0.66], "900 K": [0.56, 0.56, 0.58, 0.69]}, "seebeck_mass_in_electron_masses": {"300 K": [0.47, 0.48, 0.68, 1.1], "600 K": [0.61, 0.63, 0.78, 1.1], "900 K": [0.78, 0.79, 0.88, 1.2]}, "highest_power_factor_over_relaxation_time_1e10_W_per_m_K2_s": {"300 K": 6.1, "600 K": 20, "900 K": 39}, "doping_at_that_power_factor_per_cm3": {"300 K": 3e+20, "600 K": 4e+20, "900 K": 8e+20}, "seebeck_coefficient_at_that_power_factor_microvolt_per_K": {"300 K": -64, "600 K": -98, "900 K": -108}, "with_a_coefficient_of_at_least_100_microvolt_per_K": {"highest_power_factor_over_relaxation_time_1e10_W_per_m_K2_s": {"300 K": 3.5, "600 K": 20}, "doping_at_that_power_factor_per_cm3": {"300 K": 6e+19, "600 K": 4e+20}, "seebeck_coefficient_at_that_power_factor_microvolt_per_K": {"300 K": -100, "600 K": -101}}, "gap_of_these_bands_eV": 4.16}, "structure": {"cell": {"a": 6.017, "c": 9.812}, "sites": [["Sr", "2b", "1/3", "2/3", 0], ["Y", "2b", "1/3", "2/3", 0.3696], ["Si", "2a", 0, 0, 0.4463], ["Si", "6c", 0.1738, 0.8262, 0.6791], ["N", "2a", 0, 0, 0.2556], ["N", "6c", 0.1527, 0.8473, 0.5065], ["N", "6c", 0.4882, 0.5118, 0.7309]], "relaxed_in": "r²SCAN", "starting_structure": "a calculated one from the Materials Project"}, "ground_state": {"method": "r²SCAN", "program": "dft", "energy_above_hull_meV_per_atom": 0, "magnetic_order": "none"}, "notes_on_the_results": {"notes": ["The bands are r²SCAN's, corrected by a fit to HSE06's own levels at 36 k-points. Near the edges the fit misses a point that is left out of it by about 1 meV, on average.", "The bands have a gap of 4.16 eV, against a gap of 3.44 eV in r²SCAN with spin–orbit coupling.", "Within 0.3 eV of their bottom, the conduction bands have minima at Γ (one valley) and at Γ (one valley, shared by 2 bands, 0.15 eV higher).", "The sums count the calculated bands' states within 1.2 eV of the band edges, with BoltzTraP2's limit on the Fermi function's argument (fd._FD_XMAX) set to 60. For the second set, our script finds the mean squared velocity at each energy in bins of 0.005 meV, on up to eight randomly shifted k-meshes.", "BoltzTraP2 interpolated the bands from 171 k-points that symmetry leaves distinct, and misses further points near the edges by about 1 meV. The crystal's lattice planes lie up to 9.8 Å apart, so each k-point near a band edge was put on a line of 16 across the zone, at right angles to those planes. As a check, the sums were repeated with lines of half as many, and with a Fourier series that is smoother from one line to the next, each time with other random shifts. That changes the given tables of Seebeck coefficients and conductivities by 3% or less, with a coefficient's size taken as at least 86 μV/K and at most 500.", "The highest power factor is sought among the dopings of 10¹⁷ to 10²¹ per cm³ that give the coefficient the carriers' own sign, and leave the Fermi level within 0.5 eV of the gap. At 300 and 600 K its coefficient is under 100 μV/K in size, so the carriers' own conduction of heat would leave a poor thermoelectric."]}, "run_times": {"this_property": ["r²SCAN+SOC single point with band energies, 6 runs (26 atoms, 48 k-points): from 18 s (bands at 2 k-points) to 2.9 min (bands at 91 k-points) on 16 vCPUs, summing to 6.6 min.", "Gaussian-process model of a hybrid's correction to the bands, 3 runs: 2 s each on 4 vCPUs (AMD EPYC), summing to 6 s.", "HSE06+SOC single point with band energies, 3 runs (26 atoms, 18 k-points, light settings): from 2.8 min (bands at 9 k-points) to 4.2 min (bands at 12 k-points) on 32 vCPUs (AMD EPYC), summing to 10 min.", "BoltzTraP2, band interpolation and Boltzmann transport, 3 runs (26 atoms, 28 bands): from 21 s to 27 s (both of those: 171 irreducible k-points) on 4 vCPUs (AMD EPYC), summing to 70 s.", "BoltzTraP2, band interpolation and search for valleys (26 atoms, 28 bands, 86 irreducible k-points): 3 s on 4 vCPUs (AMD EPYC).", "Together these used 7.3 vCPU-hours."]}}